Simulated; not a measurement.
{"film": "amorphous In–Ga–Zn oxide (In:Ga:Zn = 2:1:2)", "defect": "one added H", "method": "Plane-wave PAW DFT in VASP 6.6.1, with the potentials In_d, Ga_d_GW, Zn, O and H, at 450 eV, in a periodic amorphous cell of about 72 metal atoms, made self-consistent at the one k-point (¼, ¼, ¼). Each run begins with a rough one in PBEsol, which in a charged cell gives a BRMIX warning, as it starts from neutral atoms. Every run is a single point at a structure that r²SCAN relaxed in our DFT code, in a cell that a learned potential had quenched. A defect's structure is a minimum from a search about one site. It needn't be the lowest there, nor its charge the stable one. The cell has one defect for about 100 O, and a uniform background cancels any charge. Its O are matched to the perfect film's by the least movement, which also names any vacant site, and a distance from the defect is from the nearest of that site and its H. r²SCAN and LAK are meta-GGAs, and HSE06 is a screened hybrid. A quadrupole coupling, as NMR sees it, is C_Q = eQV_zz/h, where V_zz is the largest principal value in size of the electric field gradient at the nucleus, with the atoms at rest and no spin. η is that tensor's asymmetry, from 0 to 1, and near 1 the sign of C_Q means little. Q is 2.85783 for ²H, −25.58 for ¹⁷O, 772 for ¹¹⁵In, 107 for ⁷¹Ga and 122 for ⁶⁷Zn, in mb (Pyykkö, Mol. Phys. 116, 1328, 2018), the last good to 8%. The cores are frozen, so their polarisation is left out. The atoms described are any H, any hydroxyl's O, the nearest metal to any H on metal and, where electrons are trapped, the nearby metal or pair of metals whose spheres gain most s electrons in r²SCAN. Beside an H, those must also match the metals that hold the electrons in our DFT code. If that leaves no O or no metal, the most changed one is added, which is that within 4 Å whose 1s level the defect moves most, up or down. In, Ga and Zn count as bonded to O within 2.65, 2.35 and 2.5 Å, and to H within 2.45, 2.2 and 2.25, and H to O within 1.3.", "film's_making": "The film is modelled by 7 cubic, periodic and stoichiometric cells of 161 atoms, with no surface and no hydrogen of their own. A learned potential cooled each from a melt, at 10 K/ps from 1,900 to 700 K, at no pressure. 1 more of this film's cells was dropped for beginning to crystallise. r²SCAN relaxed the cells to zero pressure, though a cube keeps a shear stress of about 1 GPa, and aged them: it put a vacancy (neutral, and +2) or a proton at each O, or a hydride beside each metal atom, relaxed, undid that and relaxed again, and kept any form that was over 0.04 eV lower with no O–O or metal–metal bond. A wider search can still find lower ones. A sputtered or ALD film isn't made so, and its structure may differ.", "known_errors": "Against PySCF's r²SCAN with all electrons in 11 small molecules, the gradients at In, Ga and Zn were on average 10 to 12% too small with the usual potentials, and 2 to 4% with semicore ones, which free the next s and p shells. With either they were about 4% too small at O, and 3% too large at H. In four cells of amorphous InGaZnO₄, semicore potentials raised In's by 10%, Ga's by 9% and Zn's by 4%. No value here is corrected for that. In five defects' cells with the usual potentials, a cutoff of 600 eV or four k-points moved an element's in r²SCAN by under 1% on average. No larger cell was tried, and no second code has repeated a film.", "lab_check": "Against seven measured couplings of Zn, Ga and O in crystalline oxides and hydroxides, r²SCAN's median miss was 20%, which misses our bar of 15%, LAK's 20% and HSE06's 18%. r²SCAN's were 20 to 26% too small at three Ga, 43% at the one Zn, and up to 17% too large at three O. With semicore potentials, which we tried afterwards, its median miss was 18%. We found none at In or H, or in a film.", "series": "Quadrupole couplings: added H atoms in amorphous In–Ga–Zn oxide (In:Ga:Zn = 2:1:2)", "cell": {"name": "cell 3, site 116", "atoms_with_no_defect": "In28 Ga14 Zn28 O91", "side_Å": 12.62, "film's_density_g/cm³": 6.03}, "charge": "+1", "hydrogen_is": "a hydroxyl", "atoms_within_4_Å_of_the_defect_or_described_below,_by_their_numbers_in_this_cell,_xyz_in_Å": "H 161: 0.00 0.00 0.00; O 87: -0.10 -0.36 -0.95; O 105: 0.27 0.36 1.45; Ga 41: 1.65 -0.92 -1.36; Ga 36: -1.15 -0.71 1.92; Zn 63: -0.84 0.86 -2.39; O 101: 1.92 1.86 -0.55; In 17: 0.62 2.48 1.04; O 116: 2.68 -0.98 0.15; Zn 65: -1.14 -1.98 -1.89; O 152: -2.64 -1.08 0.90; In 1: 1.80 -1.15 2.24; O 117: -0.94 3.05 -0.42; O 73: -0.20 -2.20 2.39; Ga 30: -3.30 0.02 -0.48; O 130: -2.67 1.23 -1.81; O 107: 2.17 0.19 -2.78; O 70: 1.19 -2.47 -2.26; O 126: -0.61 -0.75 -3.56; O 145: -1.31 -3.48 -0.30; O 97: -3.34 1.50 0.89; O 122: -3.12 -1.57 -1.57; In 21: 3.73 0.99 -0.06; O 134: -2.20 0.03 3.25", "nuclei": [{"nucleus": "²H of atom 161", "is": "a hydroxyl's H", "neighbours_(and_how_many_O_each_metal_has)": "nearest O at 1.020 and 1.52 Å; its O has Ga at 1.88 Å (4 O), Zn at 2.03 Å (4 O), Zn at 2.14 Å (6 O)", "C_Q_MHz": {"r²SCAN": 0.149, "LAK": 0.144, "HSE06": 0.148}, "η": {"r²SCAN": 0.04, "LAK": 0.04, "HSE06": 0.04}}, {"nucleus": "¹⁷O of atom 87", "is": "a hydroxyl's O", "neighbours_(and_how_many_O_each_metal_has)": "Ga at 1.88 Å (4 O), Zn at 2.03 Å (4 O), Zn at 2.14 Å (6 O); H at 1.020 Å", "from_the_defect_Å": 1.02, "in_the_perfect_film": "Ga at 1.87 Å (4 O), Ga at 1.97 Å (4 O), Zn at 2.05 Å (6 O), Zn at 2.06 Å (4 O)", "moved_from_there_Å": 0.3, "in_the_perfect_film_in_r²SCAN": {"C_Q_MHz": 2.46, "η": 0.77}, "C_Q_MHz": {"r²SCAN": 3.5, "LAK": -3.58, "HSE06": 3.62}, "η": {"r²SCAN": 0.92, "LAK": 0.95, "HSE06": 0.9}}, {"nucleus": "¹¹⁵In of atom 1", "is": "the most changed metal within 4 Å", "neighbours": "O at 2.08, 2.13, 2.19, 2.26, 2.28 and 2.29 Å; nearest metal Ga at 3.00 Å", "from_the_defect_Å": 3.1, "in_the_perfect_film": "O at 2.08, 2.16, 2.19, 2.20, 2.20 and 2.31 Å; nearest metal Ga at 2.90 Å", "moved_from_there_Å": 0.05, "in_the_perfect_film_in_r²SCAN": {"C_Q_MHz": 120, "η": 0.19}, "C_Q_MHz": {"r²SCAN": 180, "LAK": 177, "HSE06": 191}, "η": {"r²SCAN": 0.57, "LAK": 0.56, "HSE06": 0.57}}], "other_atoms_within_4_Å": {"columns": "the atom (and its neighbours), its distance from the defect in Å, C_Q in MHz in the perfect film in r²SCAN, the same here in r²SCAN, LAK and HSE06, and η here in r²SCAN", "rows": ["O 105 (In2Ga) 1.52 5.73 3.81 3.51 4.02 0.51", "Ga 41 (4 O) 2.33 -11.8 -12.8 -13.0 -13.5 0.50", "Ga 36 (4 O) 2.35 26.5 -14.8 -14.8 -15.4 0.94", "Zn 63 (4 O) 2.68 20.8 21.2 21.7 21.5 0.24", "O 101 (In3) 2.73 5.69 5.72 5.31 6.01 0.12", "In 17 (6 O) 2.76 -85 -79 -78 -84 0.50", "O 116 (In3Ga) 2.86 -2.33 -2.38 -2.27 -2.46 0.77", "Zn 65 (6 O) 2.97 13.9 7.5 7.7 7.5 0.08", "O 152 (Ga2Zn2) 2.99 4.70 4.40 4.26 4.47 0.71", "O 117 (In3) 3.22 3.95 4.05 3.79 4.29 0.93", "O 73 (In2GaZn, was InGaZn) 3.25 4.29 2.90 2.65 3.07 0.44", "Ga 30 (5 O) 3.33 -12.7 14.4 14.5 14.9 0.48", "O 130 (In2GaZn) 3.45 3.12 3.32 3.19 3.41 0.88", "O 107 (In2GaZn) 3.53 -3.73 -3.40 -3.33 -3.50 0.65", "O 70 (In2GaZn) 3.55 3.05 2.78 2.71 2.86 0.68", "O 126 (InZn3) 3.68 2.49 2.55 -2.40 2.69 0.98", "O 145 (InZn3) 3.73 -4.07 -3.42 -3.10 -3.71 0.37", "O 97 (In2GaZn) 3.77 2.07 -2.29 -2.20 2.35 0.99", "O 122 (GaZn3) 3.83 -1.68 -1.30 -1.24 -1.38 0.31", "In 21 (5 O) 3.86 -219 -198 -197 -208 0.93", "O 134 (Ga2Zn2, was GaZn2) 3.93 3.22 3.71 3.43 3.88 0.75"]}, "run_times": ["r²SCAN ground state, with core levels and field gradients, in VASP, 2 runs (161 to 162 atoms): 564 to 598 s each on 16 vCPUs (AMD EPYC).", "LAK ground state, with core levels and field gradients, in VASP (162 atoms): 925 s on 16 vCPUs (AMD EPYC).", "HSE06 ground state, with core levels and field gradients, in VASP (162 atoms): 2,565 s on 16 vCPUs (Intel Xeon)."]}